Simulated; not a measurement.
{"formula": "BaCa(SeO4)2", "space_group": "R-3", "property": "effective masses", "method": {"name": "r²SCAN without spin–orbit coupling or phonons, as the bare bands' conductivity masses, averaged over each edge's carriers at 300 K", "program": "The DFT code and BoltzTraP2 26.3.1", "known_error": "We have no test on bands as narrow as its holes', whose masses depend strongly on the functional, and whose real carriers often hop as small polarons, while in our tests the electrons' masses of 12 semiconductors were 8% off HSE06's."}, "notes": ["A carrier's mass is the harmonic mean over directions.", "The distance to the next band is the least at one k-point, among the states within 0.1 eV of the edge.", "The remaining notes are on the crystal's structure and ground state.", "The gap in r²SCAN is typically 20 to 30% too narrow, by our tests."], "structure": {"cell": {"a": 5.222, "c": 22.931}, "sites": [["Ba", "3a", 0, 0, 0], ["Ca", "3b", 0, 0, 0.5], ["Se", "6c", 0, 0, 0.2502], ["O", "6c", 0, 0, 0.3221], ["O", "18f", 0.0164, 0.3083, 0.7716]], "relaxed_in": "r²SCAN", "starting_structure": "a calculated one from the Alexandria database"}, "values": {"electron_mass_mₑ": 0.59, "electron_masses_by_direction_mₑ": {"in the ab plane": 0.57, "along c": 0.64}, "electron_density_of_states_mass_mₑ": 0.58, "effective_density_of_conduction_states_at_300_K_per_cm3": 1.1e+19, "conduction_bottom_at": "Γ", "distance_to_the_next_conduction_band_eV": 1.2, "hole_mass_mₑ": 4.9, "hole_masses_by_direction_mₑ": {"in the ab plane": 4.6, "along c": 5.7}, "hole_density_of_states_mass_mₑ": 7.3, "effective_density_of_valence_states_at_300_K_per_cm3": 5e+20, "valence_top_at": "Γ", "distance_to_the_next_valence_band_eV": 0.0}, "ground_state": {"method": "r²SCAN", "program": "dft", "energy_above_hull_meV_per_atom": 36, "magnetic_order": "none"}, "notes_on_the_results": {"notes": ["Two bands meet at the valence top."]}, "run_times": {"this_property": ["r²SCAN single point with band energies, 2 runs (12 atoms, 49 k-points): 13 s (bands at 56 k-points) and 16 s (bands at 79 k-points) on 4 vCPUs (AMD EPYC).", "r²SCAN single point with band energies, 3 runs (12 atoms, 49 k-points): from 11 s to 18 s (both of those: bands at 320 k-points) on 16 vCPUs (AMD EPYC), summing to 43 s.", "BoltzTraP2, band interpolation and Boltzmann transport (12 atoms, 7 bands, 401 irreducible k-points): 7 s on 4 vCPUs (AMD EPYC).", "Together these used 14 vCPU-minutes."]}}